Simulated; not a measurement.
{"formula": "Rb2CuAuH6", "space_group": "I4/mmm", "property": "orbital make-up of the electronic states", "method": {"name": "r²SCAN, with Löwdin's projections of the states", "program": "our DFT code", "known_error": "In our tests on 61 crystals, our DFT code and VASP agreed within 0.05 eV on a centre and 1 point on a share nine times in ten, but another choice of orbitals often changes a share by 10 to 60% of itself, and typically moves a centre by 0.1 eV, or by 0.3 for an early metal's d and 0.7 for a metal's p."}, "notes": ["Our DFT code projects the states on free atoms' orbitals, made orthogonal by Löwdin's method, and our own script averages over energy, so counts and shares are approximate.", "A shell's centre is the mean energy of the middle 80% of its filled states, over all its element's atoms, and its marks are the means around their 10% and 90% points. Its count includes its share of the bonds, so a formally empty shell has one too.", "Energies are from the valence-band top, and states are counted down to −12 eV, or −17 for Rb 4p. A shell may have gaps between its marks, so its centre is a mean and needn't be a level. Weight in a distant band can pull a mark far out, and the centre too.", "The shares of the highest filled and the lowest empty state are means over any states that are degenerate with them. Those within 0.3 eV can differ, since a flatter band nearby can outweigh that state.", "The rest of the states lies in shells that aren't named, such as most elements' outer s, or in no orbital, as between the atoms. Most metals' empty p shells aren't projected on, so their neighbours' counts and shares take in part of that weight.", "These states are calculated without spin–orbit coupling, which would split Au 5d and Rb 4p.", "The remaining notes are on the crystal's structure and ground state.", "The gap in r²SCAN is typically 20 to 30% too narrow, by our tests."], "values": {"filled_shells": {"Rb 4p": {"electrons_per_atom": 6.0, "centre_eV": -11.2, "lower_mark_eV": -11.4, "upper_mark_eV": -11.0}, "Cu 3d": {"electrons_per_atom": 9.8, "centre_eV": -1.46, "lower_mark_eV": -2.6, "upper_mark_eV": -0.9}, "Au 5d": {"electrons_per_atom": 9.5, "centre_eV": -5.05, "lower_mark_eV": -7.6, "upper_mark_eV": -4.0}, "H 1s": {"electrons_per_atom": 1.4, "centre_eV": -3.8, "lower_mark_eV": -7.6, "upper_mark_eV": -1.7}}, "shares_within_0.3_eV_of_the_valence_band_top_percent": {"Cu 3d": 46, "H 1s": 34, "Au 5d": 1, "the rest": 20}, "shares_within_0.3_eV_of_the_conduction_band_bottom_percent": {"H 1s": 46, "Au 5d": 13, "Cu 3d": 3, "the rest": 39}, "shares_of_the_highest_filled_state_percent": {"Cu 3d": 44, "H 1s": 36, "Au 5d": 1, "the rest": 19}, "shares_of_the_lowest_empty_state_percent": {"H 1s": 56, "Au 5d": 17, "the rest": 26}}, "structure": {"cell": {"a": 5.747, "c": 9.126}, "sites": [["Rb", "4d", 0, 0.5, 0.25], ["Cu", "2a", 0, 0, 0], ["Au", "2b", 0, 0, 0.5], ["H", "4e", 0, 0, 0.1691], ["H", "8h", 0.2959, 0.2959, 0]], "relaxed_in": "r²SCAN", "starting_structure": "a calculated one, made by putting other elements into a structure from the Materials Project or the Crystallography Open Database and relaxing it with the learned potential PET-OMat"}, "ground_state": {"method": "r²SCAN", "program": "our DFT code", "energy_above_hull_meV_per_atom": 46, "magnetic_order": "none"}, "notes_on_the_results": {"notes": ["The highest energy at which Rb 4p holds most of the states is −10.95 eV, and the next band begins 3.00 eV above that."]}, "run_times": {"this_property": ["Our DFT code, r²SCAN single point with density of states (10 atoms, 6×6×6 k-mesh, 12×12×12 k-mesh for the density of states): 11 s on 16 vCPUs (Intel Xeon)."]}}